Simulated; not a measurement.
{"formula": "Hf2PdZn6", "space_group": "P-3m1", "property": "Bader charges", "method": {"name": "r²SCAN, with Bader's analysis of the density", "program": "our DFT code", "known_error": "In our tests on over 100 crystals, our DFT code's and VASP's mean charges of an element differed by 0.01 e in the median, and by about 0.3 e at most, in perchlorates, where our DFT code's match a calculation with all the electrons."}, "notes": ["A Bader charge is not an oxidation state: in a salt it's usually smaller, and in an alloy it also counts how the atoms share the space.", "Our own script averages the atoms' charges, and gives any maximum of the density on a bond between two like atoms of a non-metal or metalloid to those atoms.", "Electrons between the atoms, as in an electride, count as an atom's unless the density has a maximum there.", "The values leave out spin–orbit coupling."], "structure": {"cell": {"a": 5.427, "c": 5.552}, "sites": [["Hf", "2d", "1/3", "2/3", 0.1356], ["Pd", "1a", 0, 0, 0], ["Zn", "6i", 0.1791, 0.8209, 0.6696]], "relaxed_in": "r²SCAN", "starting_structure": "a calculated one from the Alexandria database"}, "values": {"mean_charges_e": {"Hf": 1.45, "Pd": -0.96, "Zn": -0.32}, "mean_basin_volumes_Å3": {"Hf": 16.0, "Pd": 18.9, "Zn": 15.1}}, "ground_state": {"method": "r²SCAN", "program": "our DFT code", "energy_above_hull_meV_per_atom": 84, "magnetic_order": "none"}, "run_times": {"this_property": ["Our DFT code, r²SCAN single point with Bader charges (9 atoms, 9×9×9 k-mesh): 26 s on 4 vCPUs (AMD EPYC)."]}}